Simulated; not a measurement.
{"material": "amorphous SiO₂/largely crystalline HfO₂ with an oxide layer of 50% Nb and 50% Sc, at 10.9×10¹⁴ cations/cm²", "family": "thinner and thicker dipole layers between amorphous silica and largely crystalline hafnia", "design": {"dopant": "Nb", "codopant": "Sc", "share": 50, "cations": 12}, "added_cations_1e14_per_cm2": {"Nb": 5.44, "Sc": 5.44}, "method": "Learned potentials made this structure. NEP89 quenched the two films, and PET-MAD relaxed them, and then, with every mass set to 25 u, melted the middle of the stack at 5000 K, held it at 3200 K for 4.5 ps, cooled it to 1400 K in 9 ps and then to 100 K, and relaxed it. r²SCAN at 500 eV (PAW, Γ point, dipole correction) then relaxed it for up to 12 steps, towards 0.12 eV/Å. Atoms tagged 0 stayed where the potentials put them, and those tagged 2 moved as one body. The undoped stacks' and crystalline oxides' values were calculated beforehand in the DFT code, with the same PAW files. A threshold shift is the vacuum step of a blank, which is the same stack with a layer of HfO₂, less this stack's. The blank's layer has as many cations as this one. What HSE06 adds to the blank is taken from a blank with eight. No cell was tested for whether bonds still join the silica to the hafnia.", "check_against_measurements": "At this dose the method failed its check. With La, Al and Y, mean shifts from the blank were 0.37 V off, where predicting no shift gives 0.29, though the three came out in the measured order. From the stack with no layer, which wasn't the check's zero, they were 0.20 V off. The measured values were interpolated or scaled from other doses, and the other elements and quantities are unchecked at this one. No measured shift was compared for Nb. Measured with Sc alone, in other stacks: −0.05 V for a whole film of its oxide, with fixed charge taken out (Adachi et al., ECS Transactions 11(4), 157, 2007).", "limits": "There is no silicon channel, gate metal or fixed charge, and the layer was put at the interface by hand. The potentials have no explicit long-range electrostatics. PET-MAD's energies favour large dipoles more than r²SCAN's do, so it probably exaggerates differences between layers. The slab's free faces can set its gap. The melt's height is fixed by an assumed volume for each oxide, which the added thickness mostly repeats.", "note": "This is one small glass. Its step scatters from glass to glass by 0.6 to 1.2 V, depending on the layer, so only the mean of many is a prediction. A state's shares are as the DFT code divides it among the atoms, and another division would give other shares.", "zero_of_the_shifts": "The blank only adds HfO₂ to HfO₂, which should shift nothing, yet its vacuum step lies 0.41 ± 0.05 V from that of the stack with no layer, for an unknown cause. So the zero of these shifts is unsure by about that much, and those from the blank were mostly more negative than the measured ones. This layer's mean shift is negative from the blank and positive from the stack with no layer, so the calculation doesn't show which way it moves a threshold.", "threshold_shift_of_all_cells_V": {"mean": -0.199, "standard_error": 0.065, "cells": 128, "mean_from_the_stack_with_no_layer": 0.211}, "r2SCAN": {"vacuum_step_hafnia_less_silica_eV": -1.991, "slab_gap_eV": 3.892, "highest_filled_state_shares": {"O": 0.94, "Si": 0.0, "Hf": 0.04, "Sc": 0.01, "Nb": 0.01}, "lowest_empty_state_shares": {"O": 0.31, "Si": 0.0, "Hf": 0.08, "Sc": 0.0, "Nb": 0.62}, "threshold_shift_V": 1.897, "largest_force_left_eV_per_angstrom": 0.116, "dopants": {"Nb": {"effective_coordination_number": 4.39, "oxygen_bond_angstrom": 1.907, "share_of_its_oxygens_on_Si": 0.11, "share_of_its_oxygens_on_Hf": 0.67}, "Sc": {"effective_coordination_number": 4.56, "oxygen_bond_angstrom": 2.056, "share_of_its_oxygens_on_Si": 0.32, "share_of_its_oxygens_on_Hf": 0.48}}, "Si_O_Si_bridges": 43, "oxygens_on_one_Si": 10, "O_O_bonds": 0}, "HSE06_on_that_structure": {"vacuum_step_hafnia_less_silica_eV": -2.151, "slab_gap_eV": 4.992}, "structure_from_the_learned_potentials": {"cell_angstrom": [10.5, 10.5, 31.0], "elements": "O O O O Si O O Si O O O Si O O Si O O Si O O O O O O O O O O Si O Si O Si O O Si O Si O O O O Si O Si O O Si O O Si Si Si O O Si O O O O O Si Si O Si Si O Si Si Si O O O O O O O O O O O Hf Hf O Hf Hf O O O O O O O O O O O O O Hf O Hf O Hf O O O Hf O O O O Hf O O O O O Hf O Hf O Hf Hf Hf Hf Hf Hf Hf Hf O O O Hf Hf O O Hf O O O Hf O Hf O Sc O Nb Nb Nb Sc O Sc Sc O O O O O O O O O O O O O Nb Nb Nb Sc O O O O O Sc O O O", "tags": "101111010100111100110011010010011000100010010101010101110000000101001001112111112221212111222121222222121211122211112212112111112122122222221112111111111111111111111111111111111111", "positions_angstrom": [[1.323, 1.864, 10.209], [8.316, 8.392, 5.675], [2.932, 5.375, 12.398], [1.022, 9.827, 9.8], [1.315, 1.716, 11.842], [8.358, 3.906, 12.67], [6.318, 6.711, 5.497], [4.291, 5.648, 11.534], [1.421, 1.264, 5.751], [6.432, 10.204, 10.661], [6.534, 1.057, 6.176], [5.37, 5.598, 6.188], [3.896, 9.77, 10.421], [4.162, 5.198, 9.964], [7.081, 0.809, 14.279], [10.361, 2.447, 12.241], [9.181, 1.003, 5.817], [1.27, 0.757, 9.048], [6.317, 1.313, 12.9], [8.009, 1.816, 11.001], [0.269, 9.429, 5.952], [5.67, 9.144, 5.984], [6.251, 9.932, 14.666], [3.3, 7.527, 9.198], [2.613, 5.385, 7.792], [7.936, 6.965, 12.24], [7.86, 4.992, 8.353], [8.038, 2.604, 7.534], [1.965, 5.463, 13.734], [3.978, 0.631, 5.952], [2.709, 4.539, 6.408], [9.347, 6.246, 10.198], [3.512, 8.218, 10.656], [3.137, 3.019, 6.705], [5.168, 0.045, 8.249], [8.206, 8.943, 8.576], [2.182, 8.276, 11.559], [0.126, 0.5, 6.334], [1.202, 4.577, 5.815], [2.591, 0.856, 8.121], [2.62, 2.361, 12.48], [9.595, 8.329, 7.997], [6.825, 8.054, 6.258], [4.565, 7.266, 11.47], [2.78, 1.459, 6.62], [5.388, 4.765, 12.349], [8.992, 4.563, 6.013], [8.914, 7.526, 11.1], [10.44, 6.802, 6.023], [1.069, 0.14, 12.252], [10.389, 5.257, 6.496], [0.935, 9.287, 11.343], [3.793, 6.082, 8.632], [10.166, 8.373, 11.716], [9.448, 3.668, 10.117], [6.571, 1.192, 11.316], [3.939, 5.173, 5.52], [8.042, 10.459, 8.01], [7.034, 8.044, 7.887], [0.086, 0.824, 7.947], [4.993, 6.322, 7.589], [9.786, 8.22, 6.382], [7.77, 4.099, 7.003], [8.237, 8.636, 10.131], [9.235, 4.966, 9.222], [5.089, 0.166, 9.833], [6.305, 4.276, 6.345], [5.329, 0.082, 6.626], [9.001, 2.985, 11.486], [7.97, 1.132, 6.898], [10.423, 5.112, 8.13], [0.464, 5.106, 13.357], [9.4, 1.95, 16.725], [5.956, 8.517, 19.524], [5.752, 7.186, 25.449], [1.768, 3.284, 21.071], [4.393, 3.58, 21.934], [3.082, 1.361, 19.181], [1.592, 8.711, 17.927], [3.254, 9.183, 20.372], [8.515, 1.935, 23.687], [1.795, 8.932, 25.075], [4.381, 0.183, 23.976], [8.362, 1.842, 20.505], [9.629, 3.685, 23.976], [1.1, 5.298, 21.352], [5.793, 5.429, 23.493], [9.852, 3.788, 21.81], [8.673, 0.614, 14.222], [6.716, 1.932, 15.338], [8.194, 7.181, 25.501], [2.943, 0.182, 25.5], [3.266, 5.433, 23.688], [3.6, 6.28, 16.835], [0.502, 7.184, 25.447], [7.018, 10.341, 21.283], [5.752, 3.682, 25.451], [0.545, 8.931, 23.49], [2.943, 3.682, 25.503], [1.794, 5.432, 25.075], [8.194, 0.182, 25.5], [7.047, 8.931, 25.077], [0.523, 9.226, 15.382], [1.795, 1.93, 25.076], [4.766, 7.179, 21.876], [0.543, 5.433, 23.489], [3.748, 1.94, 15.183], [1.776, 8.929, 21.679], [6.948, 6.078, 20.259], [3.266, 1.934, 23.687], [8.517, 8.932, 23.686], [8.514, 5.433, 23.685], [7.134, 7.263, 18.584], [1.227, 5.691, 19.359], [7.023, 3.817, 21.423], [1.958, 7.003, 21.829], [8.194, 3.684, 25.503], [5.793, 1.924, 23.493], [9.963, 4.894, 17.22], [0.542, 1.924, 23.491], [8.582, 4.845, 20.421], [1.796, 0.636, 21.344], [7.046, 1.931, 25.077], [5.17, 9.05, 21.167], [1.735, 10.476, 18.984], [8.797, 10.107, 20.189], [0.131, 1.93, 21.256], [5.33, 5.29, 21.23], [4.38, 3.684, 23.98], [3.402, 1.959, 20.997], [2.943, 7.182, 25.501], [5.794, 8.93, 23.493], [4.519, 0.407, 21.929], [9.631, 0.183, 23.974], [7.046, 5.432, 25.078], [3.266, 8.932, 23.686], [0.503, 3.684, 25.445], [4.381, 7.184, 23.976], [5.753, 0.184, 25.449], [0.502, 0.183, 25.447], [3.42, 8.94, 15.788], [5.358, 2.458, 16.669], [0.762, 2.25, 14.829], [9.631, 7.183, 23.974], [0.439, 9.02, 20.242], [7.084, 5.57, 13.204], [1.236, 3.975, 17.093], [2.179, 2.515, 16.18], [5.317, 5.877, 16.097], [8.463, 2.027, 18.286], [10.247, 0.628, 15.441], [6.062, 8.048, 16.916], [2.859, 5.016, 18.242], [3.976, 3.256, 13.604], [9.034, 4.665, 15.551], [7.964, 0.258, 18.461], [8.925, 6.026, 18.565], [5.234, 1.709, 10.455], [6.064, 6.612, 14.572], [5.112, 0.451, 17.163], [9.448, 3.66, 18.96], [2.019, 6.874, 14.528], [1.559, 0.949, 17.011], [4.106, 5.152, 19.744], [5.276, 4.144, 15.353], [0.416, 6.701, 16.914], [5.45, 1.969, 20.144], [5.167, 9.462, 16.132], [6.609, 1.836, 21.454], [1.657, 8.003, 16.054], [0.076, 7.39, 18.975], [8.735, 8.394, 19.134], [2.624, 4.268, 14.659], [6.477, 5.617, 17.48], [3.618, 3.295, 17.382], [6.867, 2.881, 17.94], [9.922, 3.686, 14.089], [9.74, 0.21, 21.941], [9.822, 6.284, 21.108], [10.44, 0.949, 19.398]]}, "structure_after_r2SCAN": {"cell_angstrom": [10.5, 10.5, 31.0], "elements": "O O O O Si O O Si O O O Si O O Si O O Si O O O O O O O O O O Si O Si O Si O O Si O Si O O O O Si O Si O O Si O O Si Si Si O O Si O O O O O Si Si O Si Si O Si Si Si O O O O O O O O O O O Hf Hf O Hf Hf O O O O O O O O O O O O O Hf O Hf O Hf O O O Hf O O O O Hf O O O O O Hf O Hf O Hf Hf Hf Hf Hf Hf Hf Hf O O O Hf Hf O O Hf O O O Hf O Hf O Sc O Nb Nb Nb Sc O Sc Sc O O O O O O O O O O O O O Nb Nb Nb Sc O O O O O Sc O O O", "tags": "101111010100111100110011010010011000100010010101010101110000000101001001112111112221212111222121222222121211122211112212112111112122122222221112111111111111111111111111111111111111", "positions_angstrom": [[1.319, 1.864, 10.206], [8.316, 8.392, 5.675], [2.933, 5.352, 12.388], [1.016, 9.832, 9.803], [1.288, 1.726, 11.836], [8.33, 3.927, 12.644], [6.318, 6.711, 5.497], [4.285, 5.658, 11.521], [1.421, 1.264, 5.751], [6.393, 10.242, 10.707], [6.534, 1.057, 6.176], [5.37, 5.598, 6.188], [3.878, 9.778, 10.41], [4.167, 5.199, 9.959], [7.045, 0.944, 14.217], [10.329, 2.448, 12.222], [9.181, 1.003, 5.817], [1.27, 0.757, 9.048], [6.22, 1.465, 12.87], [7.963, 1.846, 10.985], [0.269, 9.429, 5.952], [5.67, 9.144, 5.984], [6.251, 10.051, 14.616], [3.297, 7.525, 9.2], [2.613, 5.385, 7.792], [7.918, 6.981, 12.244], [7.86, 4.992, 8.353], [8.038, 2.604, 7.534], [1.938, 5.46, 13.704], [3.978, 0.631, 5.952], [2.709, 4.539, 6.408], [9.323, 6.251, 10.198], [3.498, 8.227, 10.654], [3.137, 3.019, 6.705], [5.168, 0.045, 8.249], [8.206, 8.943, 8.576], [2.17, 8.288, 11.558], [0.126, 0.5, 6.334], [1.202, 4.577, 5.815], [2.591, 0.856, 8.121], [2.586, 2.374, 12.481], [9.595, 8.329, 7.997], [6.825, 8.054, 6.258], [4.545, 7.274, 11.477], [2.78, 1.459, 6.62], [5.386, 4.785, 12.335], [8.992, 4.563, 6.013], [8.894, 7.534, 11.097], [10.44, 6.802, 6.023], [1.042, 0.15, 12.26], [10.389, 5.257, 6.496], [0.919, 9.294, 11.342], [3.793, 6.082, 8.632], [10.147, 8.382, 11.708], [9.446, 3.668, 10.109], [6.51, 1.258, 11.298], [3.939, 5.173, 5.52], [8.042, 10.459, 8.01], [7.034, 8.044, 7.887], [0.086, 0.824, 7.947], [4.993, 6.322, 7.589], [9.786, 8.22, 6.382], [7.77, 4.099, 7.003], [8.21, 8.647, 10.134], [9.235, 4.966, 9.222], [5.07, 0.177, 9.828], [6.305, 4.276, 6.345], [5.329, 0.082, 6.626], [8.972, 2.997, 11.472], [7.97, 1.132, 6.898], [10.423, 5.112, 8.13], [0.436, 5.106, 13.33], [9.316, 1.784, 16.631], [5.924, 8.6, 19.506], [5.62, 7.268, 25.366], [1.636, 3.374, 20.992], [4.303, 3.637, 21.852], [2.946, 1.44, 19.098], [1.516, 8.774, 17.84], [3.146, 9.258, 20.313], [8.383, 2.017, 23.604], [1.663, 9.014, 24.993], [4.249, 0.265, 23.893], [8.248, 1.918, 20.455], [9.497, 3.767, 23.893], [0.967, 5.392, 21.271], [5.661, 5.512, 23.41], [9.717, 3.866, 21.735], [8.634, 0.762, 14.066], [6.695, 2.053, 15.295], [8.062, 7.263, 25.419], [2.811, 0.264, 25.417], [3.134, 5.515, 23.605], [3.482, 6.39, 16.768], [0.37, 7.267, 25.365], [6.884, 10.44, 21.251], [5.62, 3.764, 25.368], [0.413, 9.013, 23.408], [2.811, 3.764, 25.421], [1.662, 5.514, 24.993], [8.062, 0.264, 25.417], [6.915, 9.014, 24.994], [0.515, 9.231, 15.257], [1.663, 2.012, 24.993], [4.656, 7.258, 21.796], [0.411, 5.515, 23.406], [3.741, 1.997, 15.149], [1.633, 9.023, 21.591], [6.844, 6.143, 20.172], [3.134, 2.016, 23.604], [8.385, 9.014, 23.604], [8.382, 5.516, 23.603], [7.045, 7.342, 18.512], [1.099, 5.77, 19.276], [6.902, 3.9, 21.332], [1.827, 7.095, 21.755], [8.062, 3.766, 25.42], [5.661, 2.006, 23.411], [9.935, 4.971, 17.188], [0.41, 2.006, 23.409], [8.469, 4.898, 20.316], [1.668, 0.724, 21.258], [6.914, 2.013, 24.995], [5.044, 9.134, 21.098], [1.603, 10.558, 18.869], [8.626, 10.167, 20.132], [-0.014, 2.009, 21.166], [5.231, 5.373, 21.152], [4.248, 3.766, 23.897], [3.261, 2.047, 20.908], [2.811, 7.264, 25.418], [5.662, 9.012, 23.41], [4.4, 0.516, 21.842], [9.499, 0.266, 23.892], [6.914, 5.514, 24.995], [3.134, 9.015, 23.603], [0.371, 3.766, 25.362], [4.249, 7.266, 23.894], [5.621, 0.266, 25.366], [0.37, 0.265, 25.365], [3.39, 9.032, 15.706], [5.354, 2.576, 16.646], [0.732, 2.295, 14.778], [9.499, 7.265, 23.891], [0.337, 9.098, 20.135], [7.06, 5.598, 13.218], [1.177, 3.986, 17.07], [2.157, 2.572, 16.12], [5.211, 5.988, 16.027], [8.441, 2.048, 18.203], [10.237, 0.625, 15.27], [5.972, 8.148, 16.864], [2.757, 5.1, 18.172], [3.971, 3.288, 13.558], [9.003, 4.648, 15.546], [7.761, 0.354, 18.467], [8.825, 6.091, 18.477], [5.196, 1.74, 10.394], [6.019, 6.711, 14.527], [5.093, 0.559, 17.1], [9.408, 3.694, 18.894], [2.018, 6.885, 14.466], [1.508, 0.988, 16.918], [3.979, 5.23, 19.691], [5.236, 4.244, 15.293], [0.387, 6.746, 16.824], [5.334, 2.053, 20.018], [5.131, 9.583, 16.054], [6.45, 1.931, 21.364], [1.662, 8.044, 15.972], [-0.009, 7.499, 18.846], [8.657, 8.494, 18.984], [2.587, 4.274, 14.644], [6.319, 5.696, 17.44], [3.588, 3.397, 17.316], [6.879, 2.995, 17.878], [9.874, 3.689, 14.061], [9.628, 0.272, 21.857], [9.68, 6.351, 21.04], [10.287, 1.015, 19.299]]}, "run_times": ["melt and quench of 2 cells with the learned potential PET-MAD, 64 runs (180 atoms): 2,268 to 5,567 s each on 4 vCPUs (AMD EPYC, Intel Xeon).", "r²SCAN relaxation, 128 runs (180 atoms): 93 to 1,139 s each on 16 vCPUs (AMD EPYC, Intel Xeon).", "HSE06 single point, 4 runs (180 atoms): 490 to 1,133 s each on 16 vCPUs (AMD EPYC, Intel Xeon)."]}